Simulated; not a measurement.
{"formula": "C8H24Cl4N2Pd", "space_group": "P4_2/mnm", "property": "electric field gradients and quadrupole couplings", "method": {"name": "r²SCAN+rVV10", "program": "dft", "known_error": "In our tests on 74 crystals, 83 quadrupole couplings of various elements lay typically 10% from the measured ones, and within 25% four times in five, though small ones can be far off."}, "notes": ["The gradients are for atoms at rest. Vzz is the tensor's principal value of largest size. A coupling is the size of eQVzz/h, for the isotope's tabulated quadrupole moment Q (Stone, IAEA, INDC(NDS)-0833, 2021). A site's number counts its element's sites in the structure's order.", "Our tests had no ²H, and no ¹⁴N in a molecule. Where water or a CH₃, NH₃ or NH₄ group turns, a measured coupling is an average, and can be far smaller.", "The remaining notes are on the crystal's structure and ground state.", "In a crystal of molecules, the gap in r²SCAN+rVV10 was typically 35 to 45% narrower than by G₀W₀ in our tests."], "values": {"sites": {"N": {"Vzz_1e21_V_per_m2": -0.018, "asymmetry": 0.0, "isotope": "14N", "quadrupole_coupling_size_MHz": 0.0091, "highest_NQR_line_MHz": 0.0068}, "H1": {"Vzz_1e21_V_per_m2": 2.69, "asymmetry": 0.09, "isotope": "2H", "quadrupole_coupling_size_MHz": 0.186, "highest_NQR_line_MHz": 0.144}, "H2": {"Vzz_1e21_V_per_m2": 2.66, "asymmetry": 0.1, "isotope": "2H", "quadrupole_coupling_size_MHz": 0.184, "highest_NQR_line_MHz": 0.142}, "H3": {"Vzz_1e21_V_per_m2": 2.71, "asymmetry": 0.11, "isotope": "2H", "quadrupole_coupling_size_MHz": 0.187, "highest_NQR_line_MHz": 0.146}, "Pd": {"Vzz_1e21_V_per_m2": null}, "C": {"Vzz_1e21_V_per_m2": 4.15, "asymmetry": 0.04}, "Cl1": {"Vzz_1e21_V_per_m2": 19.4, "asymmetry": 0.16, "Vzz_axis": "along c (towards a neighbouring Pd)", "isotope": "35Cl", "quadrupole_coupling_size_MHz": 38.3, "highest_NQR_line_MHz": 19.3}, "Cl2": {"Vzz_1e21_V_per_m2": 17.6, "asymmetry": 0.21, "Vzz_axis": "at right angles to c (towards a neighbouring Pd)", "isotope": "35Cl", "quadrupole_coupling_size_MHz": 34.8, "highest_NQR_line_MHz": 17.5}}}, "structure": {"cell": {"a": 8.684, "c": 10.849}, "sites": [["N", "4d", 0, 0.5, 0.25], ["H", "16k", 0.0167, 0.67, 0.387], ["H", "16k", 0.0664, 0.6635, 0.1171], ["H", "16k", 0.119, 0.2914, 0.268], ["Pd", "2a", 0, 0, 0], ["C", "16k", 0.0727, 0.3794, 0.3288], ["Cl", "4e", 0, 0, 0.2128], ["Cl", "4f", 0.1896, 0.1896, 0]], "relaxed_in": "r²SCAN+rVV10", "starting_structure": "a measured one from the Crystallography Open Database"}, "ground_state": {"method": "r²SCAN+rVV10", "program": "dft", "energy_above_hull_meV_per_atom": 102, "magnetic_order": "none"}, "notes_on_the_results": {"notes": ["In 10²¹ V/m², Vzz comes out as −16.5 (asymmetry 0.12) at Pd. That isn't given as a value, since it's what is left of large parts that cancel, on which our codes have disagreed.", "By Löwdin's projections, Cl1's p orbital along the axis of Vzz holds 1.64 electrons, and the two across it 1.96 each on average; Cl2's p orbital along the axis of Vzz holds 1.65 electrons, and the two across it 1.95 each on average. These counts move charge from anions to cations, so they compare only between sites with like neighbours, and to about 0.03 electron. In our tests such counts followed large changes of a gradient, but not always those of about 10%.", "The remaining notes are on the crystal's structure and ground state.", "Its volume ends 8% smaller than in the measured structure from which it began. The calculation leaves out thermal and zero-point expansion."]}, "run_times": {"this_property": ["r²SCAN+rVV10 single point with electric field gradients (78 atoms, 54 k-points): 33 s on 16 vCPUs (Intel Xeon).", "r²SCAN+rVV10 single point (78 atoms, 54 k-points): 25 s on 16 vCPUs (Intel Xeon).", "Together these used 15 vCPU-minutes."]}}